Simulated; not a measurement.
{"material": "amorphous SiO₂/largely crystalline HfO₂ with an oxide layer of Sm, at 3.6×10¹⁴ cations/cm²", "family": "thinner and thicker dipole layers between amorphous silica and largely crystalline hafnia", "design": {"dopant": "Sm", "codopant": null, "share": 50, "cations": 4}, "added_cations_1e14_per_cm2": {"Sm": 3.63}, "method": "Learned potentials made this structure. NEP89 quenched the two films, and PET-MAD relaxed them, and then, with every mass set to 25 u, melted the middle of the stack at 5000 K, held it at 3200 K for 4.5 ps, cooled it to 1400 K in 9 ps and then to 100 K, and relaxed it. r²SCAN in our DFT code at 500 eV (PAW, Γ point, dipole correction) then relaxed it for up to 12 steps, towards 0.12 eV/Å. Atoms tagged 0 stayed where the potentials put them, and those tagged 2 moved as one body. The undoped stacks' and crystalline oxides' values were calculated beforehand in our DFT code, with the same PAW files. A threshold shift is the vacuum step of a blank, which is the same stack with a layer of HfO₂, less this stack's. The learned potential is poor for open 4f shells, so it melted Y in place of Sm, and only the DFT relaxation tells the two apart. There Sm is trivalent, with its 4f electrons held in the core, so their levels are left out of the gap. The blank's layer has as many cations as this one. What HSE06 adds to the blank is taken from a blank with eight. No cell was tested for whether bonds still join the silica to the hafnia.", "check_against_measurements": "At this dose the method failed its check. With La, Al and Y, mean shifts from the blank were 0.165 V off, where predicting no shift gives 0.166, though the three came out in the measured order. From the stack with no layer, which wasn't the check's zero, they were 0.05 V off. The measured values were interpolated or scaled from other doses, and the other elements and quantities are unchecked at this one. No measured shift was compared for Sm.", "limits": "There is no silicon channel, gate metal or fixed charge, and the layer was put at the interface by hand. The potentials have no explicit long-range electrostatics. PET-MAD's energies favour large dipoles more than r²SCAN's do, so it probably exaggerates differences between layers. The slab's free faces can set its gap. The melt's height is fixed by an assumed volume for each oxide, which the added thickness mostly repeats.", "note": "This is one small glass. Its step scatters from glass to glass by 0.6 to 1.2 V, depending on the layer, so only the mean of many is a prediction. A state's shares are as our DFT code divides it among the atoms, and another division would give other shares.", "caution": "Some of these results are doubtful; see the notes after them.", "zero_of_the_shifts": "The blank only adds HfO₂ to HfO₂, which should shift nothing, yet its vacuum step lies 0.21 ± 0.05 V from that of the stack with no layer, for an unknown cause. So the zero of these shifts is unsure by about that much, and those from the blank were mostly more negative than the measured ones.", "threshold_shift_of_all_cells_V": {"mean": -0.344, "standard_error": 0.074, "cells": 128, "mean_from_the_stack_with_no_layer": -0.13}, "r2SCAN": {"vacuum_step_hafnia_less_silica_eV": -0.478, "slab_gap_eV": 2.421, "highest_filled_state_shares": {"O": 0.93, "Si": 0.04, "Hf": 0.01, "Sm": 0.02}, "lowest_empty_state_shares": {"O": 0.46, "Si": 0.54, "Hf": 0.0, "Sm": 0.0}, "threshold_shift_V": -0.604, "largest_force_left_eV_per_angstrom": 0.131, "dopants": {"Sm": {"effective_coordination_number": 5.38, "oxygen_bond_angstrom": 2.347, "share_of_its_oxygens_on_Si": 0.42, "share_of_its_oxygens_on_Hf": 0.74}}, "Si_O_Si_bridges": 41, "oxygens_on_one_Si": 13, "O_O_bonds": 0}, "structure_from_the_learned_potentials": {"cell_angstrom": [10.5, 10.5, 28.0], "elements": "O O Si Si Si Si O Si O O O Si O O O O O O O O Si Si Si Si O O O O O O O Si O O O O O O Si O Si O O O Si Si Si Si O O Si Si Si O O O Si O O O O O O Si Si Si O O O O O O Hf O O O Hf O Hf O O Hf Hf O Hf O O O O Hf O Hf Hf O O O O O O O O O O O O O O O O Hf O O Hf Hf O Hf O O O O Hf Hf Hf O Hf Hf Hf Hf O O O O O O Hf O O O O Hf Hf O O Hf O Sm Sm O O Sm O Sm O O", "tags": "0100001111100111010100100100001000100110110110111110111110110001001100001121112222212221222111221122212121111112122221121212122112112221121121211111111111", "positions_angstrom": [[1.488, 1.186, 7.004], [4.171, 0.746, 10.612], [5.208, 3.607, 6.348], [2.001, 6.512, 8.569], [0.108, 1.765, 7.698], [2.524, 10.424, 6.778], [9.934, 2.221, 11.844], [9.667, 1.994, 13.455], [2.609, 4.395, 11.725], [1.887, 6.889, 15.193], [6.441, 10.16, 10.493], [10.142, 4.735, 7.998], [2.964, 9.984, 8.297], [1.196, 0.403, 11.384], [8.369, 8.5, 11.0], [10.2, 3.197, 14.374], [0.076, 7.246, 5.204], [0.176, 0.731, 13.759], [6.92, 10.474, 6.216], [8.448, 6.821, 13.15], [5.449, 0.636, 6.55], [6.545, 5.991, 6.49], [3.326, 5.66, 11.018], [3.738, 6.014, 6.213], [5.057, 3.62, 7.964], [6.752, 3.832, 9.827], [7.717, 6.801, 5.734], [5.443, 2.107, 5.871], [2.614, 6.814, 5.38], [1.752, 9.341, 5.846], [2.41, 6.721, 10.127], [5.653, 4.68, 9.028], [9.348, 0.839, 7.189], [1.266, 7.563, 7.573], [9.087, 0.319, 10.323], [9.539, 5.99, 7.178], [3.376, 6.123, 7.798], [6.25, 7.632, 12.338], [8.07, 4.549, 10.478], [9.103, 8.836, 6.319], [7.732, 7.23, 11.782], [0.378, 1.762, 9.287], [10.342, 3.314, 7.218], [7.377, 0.561, 17.153], [5.249, 10.351, 11.61], [9.23, 7.217, 6.134], [3.308, 3.496, 12.954], [0.609, 6.52, 16.086], [4.558, 5.249, 10.06], [9.225, 4.424, 9.318], [10.407, 1.166, 10.731], [4.172, 0.146, 9.176], [4.689, 7.831, 12.639], [7.692, 6.137, 10.61], [8.189, 4.028, 11.964], [2.482, 10.059, 13.672], [1.622, 0.692, 12.973], [7.96, 9.428, 8.414], [2.448, 2.113, 13.061], [4.294, 9.024, 11.61], [6.523, 4.466, 5.922], [3.907, 4.44, 5.785], [3.986, 0.092, 6.031], [7.965, 9.716, 10.039], [1.427, 7.761, 5.956], [8.323, 10.082, 6.987], [5.655, 0.33, 13.038], [3.85, 6.486, 12.318], [5.176, 6.732, 6.023], [1.083, 5.178, 8.609], [6.45, 5.825, 8.14], [5.37, 0.556, 8.17], [9.046, 9.919, 16.956], [4.362, 8.022, 14.206], [7.566, 4.305, 20.973], [5.896, 2.724, 15.425], [3.982, 6.094, 15.133], [8.947, 8.374, 18.264], [7.566, 8.086, 22.352], [0.571, 6.839, 20.771], [4.066, 4.311, 20.983], [5.817, 5.422, 21.256], [4.064, 8.089, 22.358], [5.886, 5.584, 19.074], [5.816, 0.177, 21.265], [0.566, 4.31, 20.982], [9.316, 1.54, 22.745], [4.246, 10.367, 16.62], [2.315, 1.545, 22.752], [4.066, 2.841, 22.376], [5.816, 1.542, 22.743], [0.826, 8.746, 18.816], [7.846, 6.973, 15.049], [2.779, 8.189, 18.858], [2.316, 9.237, 22.789], [2.316, 3.989, 22.796], [7.98, 3.33, 17.668], [2.098, 1.905, 16.98], [9.312, 3.985, 22.794], [0.569, 9.564, 20.973], [4.059, 1.592, 20.789], [5.574, 8.155, 18.692], [2.315, 6.795, 22.736], [3.234, 4.229, 14.464], [7.565, 1.587, 20.787], [5.456, 2.859, 17.989], [2.172, 0.048, 19.128], [5.702, 0.318, 19.218], [0.046, 3.243, 18.336], [6.482, 4.405, 16.783], [9.849, 1.346, 16.648], [4.054, 6.84, 20.772], [9.591, 3.357, 16.248], [0.568, 8.087, 22.357], [5.818, 9.233, 22.784], [2.316, 0.183, 21.27], [7.566, 9.56, 20.966], [3.933, 7.424, 16.692], [0.452, 4.926, 16.513], [4.064, 9.564, 20.973], [4.098, 6.496, 18.49], [0.566, 2.84, 22.377], [7.409, 7.168, 18.746], [9.317, 6.79, 22.724], [0.738, 1.381, 18.241], [9.316, 5.421, 21.256], [2.316, 5.427, 21.261], [4.219, 9.698, 18.482], [0.777, 6.999, 17.672], [5.819, 3.987, 22.795], [4.342, 4.96, 16.856], [7.814, 9.028, 15.474], [5.814, 6.793, 22.723], [0.568, 1.592, 20.79], [7.566, 2.838, 22.373], [2.435, 5.366, 19.141], [9.711, 0.1, 19.027], [9.315, 9.23, 22.782], [8.08, 4.504, 15.404], [6.96, 1.834, 18.621], [9.318, 0.177, 21.266], [7.213, 6.368, 16.957], [7.564, 6.834, 20.769], [0.497, 5.134, 18.63], [5.954, 5.725, 14.744], [3.823, 2.797, 16.339], [6.798, 3.733, 13.537], [9.189, 5.707, 19.187], [8.116, 1.692, 13.908], [6.536, 0.542, 15.016], [9.733, 7.089, 15.552], [2.729, 9.108, 15.506], [4.867, 3.349, 12.643], [0.718, 9.594, 17.02]]}, "structure_after_r2SCAN": {"cell_angstrom": [10.5, 10.5, 28.0], "elements": "O O Si Si Si Si O Si O O O Si O O O O O O O O Si Si Si Si O O O O O O O Si O O O O O O Si O Si O O O Si Si Si Si O O Si Si Si O O O Si O O O O O O Si Si Si O O O O O O Hf O O O Hf O Hf O O Hf Hf O Hf O O O O Hf O Hf Hf O O O O O O O O O O O O O O O O Hf O O Hf Hf O Hf O O O O Hf Hf Hf O Hf Hf Hf Hf O O O O O O Hf O O O O Hf Hf O O Hf O Sm Sm O O Sm O Sm O O", "tags": "0100001111100111010100100100001000100110110110111110111110110001001100001121112222212221222111221122212121111112122221121212122112112221121121211111111111", "positions_angstrom": [[1.488, 1.186, 7.004], [4.324, 0.786, 10.583], [5.208, 3.607, 6.348], [2.001, 6.512, 8.569], [0.108, 1.765, 7.698], [2.524, 10.424, 6.778], [10.026, 2.013, 11.794], [9.904, 1.752, 13.407], [2.654, 4.548, 11.774], [2.24, 6.864, 15.084], [6.787, 10.429, 10.557], [10.142, 4.735, 7.998], [2.964, 9.984, 8.297], [1.509, 0.446, 11.213], [8.488, 8.444, 10.911], [10.506, 2.995, 14.23], [0.076, 7.246, 5.204], [0.498, 0.532, 13.617], [6.92, 10.474, 6.216], [8.807, 6.719, 12.987], [5.449, 0.636, 6.55], [6.545, 5.991, 6.49], [3.383, 5.767, 11.014], [3.738, 6.014, 6.213], [5.057, 3.62, 7.964], [6.745, 3.824, 9.832], [7.717, 6.801, 5.734], [5.443, 2.107, 5.871], [2.614, 6.814, 5.38], [1.752, 9.341, 5.846], [2.423, 6.776, 10.113], [5.653, 4.68, 9.028], [9.348, 0.839, 7.189], [1.266, 7.563, 7.573], [9.469, 0.097, 10.149], [9.539, 5.99, 7.178], [3.376, 6.123, 7.798], [6.534, 7.586, 12.429], [8.106, 4.505, 10.432], [9.103, 8.836, 6.319], [7.94, 7.167, 11.727], [0.466, 1.855, 9.256], [10.342, 3.314, 7.218], [7.782, 0.374, 17.085], [5.506, 10.521, 11.562], [9.23, 7.217, 6.134], [3.424, 3.571, 12.889], [0.942, 6.434, 15.922], [4.565, 5.292, 10.025], [9.211, 4.38, 9.256], [10.626, 1.092, 10.643], [4.172, 0.146, 9.176], [4.97, 7.892, 12.587], [7.728, 6.086, 10.568], [8.395, 3.938, 11.862], [2.917, 10.097, 13.385], [1.928, 0.69, 12.807], [7.96, 9.428, 8.414], [2.574, 2.182, 12.978], [4.73, 9.074, 11.5], [6.523, 4.466, 5.922], [3.907, 4.44, 5.785], [3.986, 0.092, 6.031], [8.152, 9.718, 10.014], [1.427, 7.761, 5.956], [8.323, 10.082, 6.987], [5.812, 0.595, 12.978], [4.029, 6.631, 12.23], [5.176, 6.732, 6.023], [1.083, 5.178, 8.609], [6.45, 5.825, 8.14], [5.37, 0.556, 8.17], [9.378, 9.689, 16.79], [4.693, 8.103, 14.159], [7.994, 4.1, 20.788], [6.108, 2.626, 15.406], [4.319, 6.15, 15.071], [9.348, 8.173, 18.147], [7.995, 7.881, 22.167], [0.999, 6.635, 20.585], [4.494, 4.106, 20.797], [6.245, 5.217, 21.071], [4.493, 7.884, 22.172], [6.313, 5.369, 18.895], [6.245, -0.027, 21.079], [0.995, 4.105, 20.797], [9.744, 1.335, 22.559], [4.822, 10.219, 16.474], [2.744, 1.34, 22.567], [4.494, 2.636, 22.191], [6.245, 1.337, 22.557], [1.197, 8.526, 18.707], [8.166, 6.749, 14.883], [3.135, 7.983, 18.799], [2.745, 9.032, 22.604], [2.744, 3.785, 22.61], [8.359, 3.131, 17.538], [2.523, 1.138, 16.401], [9.741, 3.781, 22.609], [0.997, 9.359, 20.787], [4.487, 1.387, 20.604], [6.006, 7.95, 18.61], [2.743, 6.59, 22.55], [3.48, 4.259, 14.413], [7.993, 1.383, 20.602], [5.8, 2.738, 17.936], [2.62, -0.134, 18.901], [6.084, 0.113, 19.04], [0.791, 3.002, 17.9], [6.818, 4.253, 16.729], [10.176, 1.132, 16.427], [4.482, 6.635, 20.586], [9.912, 3.192, 16.07], [0.996, 7.882, 22.172], [6.247, 9.028, 22.599], [2.745, -0.022, 21.084], [7.995, 9.355, 20.78], [4.311, 7.443, 16.659], [0.746, 4.823, 16.269], [4.493, 9.36, 20.787], [4.49, 6.334, 18.373], [0.994, 2.636, 22.191], [7.808, 6.982, 18.588], [9.746, 6.585, 22.539], [1.175, 1.046, 17.854], [9.744, 5.216, 21.071], [2.744, 5.222, 21.076], [4.638, 9.446, 18.305], [1.156, 6.806, 17.531], [6.248, 3.782, 22.61], [4.705, 4.934, 16.747], [8.07, 8.8, 15.38], [6.243, 6.588, 22.537], [0.996, 1.387, 20.604], [7.994, 2.634, 22.187], [2.85, 5.157, 18.954], [10.19, -0.103, 18.844], [9.743, 9.026, 22.597], [8.383, 4.37, 15.281], [7.305, 1.671, 18.506], [9.746, -0.028, 21.08], [7.558, 6.212, 16.808], [7.993, 6.629, 20.583], [0.932, 4.924, 18.403], [6.242, 5.651, 14.58], [4.048, 2.713, 16.247], [6.924, 3.468, 13.404], [9.625, 5.424, 18.992], [8.395, 1.473, 13.93], [6.665, 0.189, 15.043], [10.063, 7.033, 15.424], [2.931, 9.333, 15.405], [4.937, 3.39, 12.432], [1.024, 9.379, 16.88]]}, "notes_on_the_results": {"known_limit": "Where our DFT code holds a lanthanide's 4f shell in the core, it uses pslibrary's PAW files with an added f projector. That projector was set by agreement with VASP, so a repeat in VASP isn't wholly independent. "}, "run_times": ["melt and quench of 2 cells with the learned potential PET-MAD, 64 runs (154 atoms): 2,962 to 6,970 s each on 4 vCPUs (AMD EPYC).", "r²SCAN relaxation in our DFT code, 128 runs (154 atoms): 125 to 928 s each on 16 vCPUs (AMD EPYC, Intel Xeon).", "HSE06 single point in our DFT code, 4 runs (154 atoms): 391 to 704 s each on 16 vCPUs (AMD EPYC, Intel Xeon)."]}